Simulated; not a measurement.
{"formula": "CaNi", "space_group": "Cmcm", "property": "optical response and colour of a metal", "method": {"name": "r²SCAN", "program": "dft", "known_error": "In our tests on 21 metals, its reflectance near 633 nm missed the measured one by 4 percentage points in the median, but by 19 to 28 in copper, TiN and AuAl₂, and in an earlier test by 38 in VN."}, "notes": ["The spectrum is that of independent particles, without local fields or spin–orbit coupling. The free electrons' damping isn't calculated, but taken as 0.1 eV. The transitions between bands are smeared by 0.1 eV, and their lifetimes, which would smooth peaks and dips, are left out.", "A reflectance is a flat surface's at normal incidence, and the colour is that of its mirror reflection in daylight. They and ε are means over polarisations. The film is free-standing and has that mean ε, and the sunlight is AM1.5G. The sphere is far smaller than the wavelength, and a value for a range is a mean over photon energy. The dip is the lowest clear local minimum from 390 to 750 nm, and its place is only rough.", "The lowest plasmon is taken as the first energy at which ε₁ rises through zero with an ε₂ under 2, or under 5 if that zero is sharp. The strongest peak of energy loss can lie far higher."], "structure": {"cell": {"a": 4.244, "b": 10.158, "c": 4.053}, "sites": [["Ca", "4c", 0, 0.1436, 0.25], ["Ni", "4c", 0, 0.4542, 0.25]], "relaxed_in": "r²SCAN", "starting_structure": "a calculated one from the Open Quantum Materials Database"}, "values": {"unscreened_plasma_energy_of_free_electrons_eV": 3.31, "least_unscreened_plasma_energy_over_polarisations_eV": 2.6, "polarisation_of_plasmon_and_onset": "along c", "lowest_plasmon_eV": 7.39, "interband_onset_eV": null, "reflectance_percent": {"450 nm": 51, "550 nm": 47, "633 nm": 52, "650 nm": 52}, "permittivity_at_633_nm": {"ε1": -3.1, "ε2": 17}, "dip_in_reflectance": {"wavelength_nm": 560, "reflectance_percent": 47}, "interband_ε2": {"0.5 eV": 28, "0.75 eV": 22, "1 eV": 20, "1.25 eV": 20, "1.5 eV": 17, "2 eV": 15, "3 eV": 9.9, "5 eV": 3.0}, "plasmonic_quality_−ε1/ε2_at_633_nm": 0.19, "colour_CIELAB": {"L*": 76, "a*": 1, "b*": -2, "C*": 3}, "sunlight_absorbed_by_an_opaque_piece_percent": 48, "daylight_through_a_10_nm_film_percent": 30, "width_of_hyperbolic_range_eV": 0.0, "absorption_of_a_small_sphere_in_water_um2_per_um3": {"400 to 700 nm": 18, "700 to 1350 nm": 7.0}, "mean_interband_ε2_from_800_to_2500_nm": 21}, "ground_state": {"method": "r²SCAN", "program": "dft", "energy_above_hull_meV_per_atom": 47, "magnetic_order": "none"}, "notes_on_the_results": {"notes": ["The free electrons' plasma energy is 3.31 eV (2.6 along a, 3.1 along b and 4.0 along c). The plasmon is given for light polarised along c, where the crystal conducts best. That polarisation's ε₁ first rises through zero at 1.13 eV, but with an ε₂ of 23 that is too damped to count as a plasmon. The lowest zero that is sharp, or has little loss, is the plasmon at 7.39 eV. By axis, the lowest plasmons are: none under 8 eV (a zero at 0.49 eV is too damped) along a, none under 8 eV (a zero at 1.09 eV is too damped) along b and 7.39 eV (a zero at 1.13 eV is too damped) along c.", "For light polarised along c, the ε₂ of the transitions between bands is already over 1 at 0.3 eV, the lowest energy that is looked at, so no onset is given. A clear window, in which it stays under 1 just above the plasmon, is looked for only where the plasmon lies under 5 eV.", "At 633 nm, by axis, ε is −2.5 + 13i along a, 3.5 + 11i along b and −10 + 25i along c. Depending on the polarisation, it reflects 51% along a, 40% along b and 66% along c, a contrast of 26 points.", "Between 0.5 and 5 eV, a small sphere of it in water absorbs with its most prominent peak at 4.64 eV, where its cross-section for each volume is 154 μm² per μm³ and ε is −3.0 + 1.6i for the polarisation that absorbs most. The sphere's plasmon needs ε₁ near −3.5 and a small ε₂.", "From 1.75 eV to 3.06 eV, ε₁ is negative for one polarisation and positive for another, and that is the widest of several such stretches. But to count as hyperbolic it has to be larger in size than ε₂ in both, and no such range is 0.05 eV wide. Within that stretch it comes nearest at 2.11 eV, where ε is −0.62 + 10i along a, 4.8 + 11i along b and −8.4 + 19i along c.", "The remaining notes are on the crystal's structure and ground state.", "The crystal lies 47 meV per atom above another structure of this formula, one from Alexandria in space group R-3m."]}, "run_times": {"this_property": ["r²SCAN single point with independent-particle optics (4 atoms, 720 k-points, 360-point k-mesh for the optics, 75 bands, k·p interpolation between the k-points): 53 s on 4 vCPUs (Intel Xeon)."]}}